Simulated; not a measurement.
{"formula": "Nb2Pd3S8", "space_group": "Pbam", "property": "surface energy and band edges", "of": {"face": "(1 0 0)", "termination": "S, with Pd at 0.71 Å, S at 2.04 Å, S at 2.20 Å, Nb at 2.44 Å and S at 4.19 Å beneath it as cut"}, "method": {"name": "r²SCAN on a slab, with HSE06 for the band edges that are marked so", "program": "dft", "known_error": "In our tests on ten faces, ionisation energies were on average 0.4 eV off in HSE06 and 0.8 in r²SCAN, and up to 1.1 and 1.7 too low (MgO), and seven faces' affinities 0.3 and 0.4 eV off on average, and up to 0.9 and 1.2; the surface energy is untested."}, "notes": ["The band edges are the crystal's own, and leave out the face's states in the gap.", "The cut isn't flat, but goes round some atoms.", "The cut breaks 3.9 Pd–S (2.53 Å) bonds per nm², for the two new faces together.", "The slab is bare and stoichiometric. A learned potential (PET-OMat) chose its cut and starting positions, from which r²SCAN relaxed it, with its middle held. A reconstruction may have been missed."], "structure": {"cell": {"a": 10.626, "b": 14.711, "c": 3.462}, "sites": [["Pd", "2a", 0, 0, 0], ["Pd", "4g", 0.1389, 0.2751, 0], ["Nb", "4h", 0.1984, 0.8779, 0.5], ["S", "4g", 0.033, 0.8434, 0], ["S", "4g", 0.2204, -0.0008, 0], ["S", "4h", 0.0722, 0.373, 0.5], ["S", "4h", 0.2354, 0.7146, 0.5]], "relaxed_in": "r²SCAN", "starting_structure": "a calculated one from the Open Quantum Materials Database", "slab": {"atoms": 52, "thickness_A": 21.3, "surface_cell": {"a": 3.46, "b": 14.71, "gamma": 90.0}}}, "values": {"surface_energy_J_per_m2": 0.22, "ionisation_energy_eV": 5.7, "electron_affinity_eV": 4.88, "ionisation_energy_hse06_eV": 6.0, "electron_affinity_hse06_eV": 4.76, "gap_at_face_eV": 0.7, "empty_surface_states_below_conduction_bottom_eV": 0.12, "tensile_surface_stress_averaged_over_directions_N_per_m": -0.1, "outer_atoms_move_out_from_slab_middle_A": {"S": 0.01}}, "ground_state": {"method": "r²SCAN", "program": "dft", "energy_above_hull_meV_per_atom": 0, "magnetic_order": "none"}, "notes_on_the_results": {"notes": ["The remaining notes are on the crystal's structure and ground state.", "At its size, the gap in r²SCAN is typically 20 to 40% too narrow, by our tests, and can be under half the real one."]}, "run_times": {"this_property": ["The learned potential PET-OMat, first guess at the structure, which DFT may not use (26 atoms): 11 s on 4 vCPUs (AMD EPYC).", "The learned potential PET-OMat, screening and relaxations of candidate slabs, 4 runs: from 49 s (at most 128 atoms, 1 face) to 7.5 min (at most 128 atoms, 12 faces) on 16 vCPUs (AMD EPYC), summing to 13 min.", "r²SCAN relaxation in a fixed cell, 6 runs (cell with vacuum): from 32 s (26 atoms, 21 k-points, 7 steps) to 93 s (78 atoms, 14 k-points, 6 steps) on 16 vCPUs (AMD EPYC), summing to 5.2 min.", "r²SCAN single point, 9 runs: from 10 s (26 atoms, 81 k-points) to 45 s (52 atoms, 27 k-points, cell with vacuum) on 16 vCPUs (AMD EPYC), summing to 3.9 min.", "r²SCAN single point, 3 runs (26 atoms, cell with vacuum): from 33 s (10 k-points) to 95 s (18 k-points) on 4 vCPUs (Intel Xeon), summing to 2.8 min.", "r²SCAN single point with band energies, 3 runs (cell with vacuum): from 69 s (52 atoms, 27 k-points, bands at 23 k-points) to 1.9 min (78 atoms, 18 k-points, bands at 16 k-points) on 16 vCPUs (AMD EPYC), summing to 4.8 min.", "r²SCAN single point with band energies, 2 runs (26 atoms, bands at 1 k-point): 47 s (32 k-points) and 47 s (42 k-points) on 4 vCPUs (Intel Xeon).", "HSE06 single point with band energies (26 atoms, 32 k-points, bands at 5 k-points): 44 s on 32 vCPUs (AMD EPYC).", "HSE06 single point (26 atoms, 32 k-points): 35 s on 32 vCPUs (AMD EPYC).", "HSE06 single point, 3 runs (cell with vacuum): from 39 s (26 atoms, 10 k-points) to 2.1 min (52 atoms, 5 k-points) on 16 vCPUs (AMD EPYC), summing to 4.4 min.", "Together these used 9.5 vCPU-hours.", "These runs were for 3 cuts of its faces together."]}}